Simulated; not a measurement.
{"formula": "ScPdAl", "space_group": "P-62m", "property": "orbital make-up of the electronic states", "method": {"name": "r²SCAN, with Löwdin's projections of the states", "program": "our DFT code", "known_error": "In our tests on 61 crystals, our DFT code and VASP agreed within 0.05 eV on a centre and 1 point on a share nine times in ten, but another choice of orbitals often changes a share by 10 to 60% of itself, and typically moves a centre by 0.1 eV, or by 0.3 for an early metal's d and 0.7 for a metal's p."}, "notes": ["Our DFT code projects the states on free atoms' orbitals, made orthogonal by Löwdin's method, and our own script averages over energy, so counts and shares are approximate.", "A shell's centre is the mean energy of the middle 80% of its filled states, over all its element's atoms, and its marks are the means around their 10% and 90% points. Its count includes its share of the bonds, so a formally empty shell has one too.", "Energies are from the Fermi level, and states are counted down to −12 eV, or −17 for Sc 3d and Al 3p. A shell may have gaps between its marks, so its centre is a mean and needn't be a level. Weight in a distant band can pull a mark far out, and the centre too.", "Densities of states are of both spins, and are converged to about 5%, except beside narrow peaks and in dips. Those at the Fermi level are averaged over about 0.1 eV, so beside a steep edge they take in its tail.", "The rest of the states lies in shells that aren't named, such as most elements' outer s, or in no orbital, as between the atoms. Most metals' empty p shells aren't projected on, so their neighbours' counts and shares take in part of that weight.", "The d shell of Sc is wide enough to take in part of the neighbours' states, so its weight in the filled states and at the Fermi level can be too high."], "caution": "The crystal's structure or ground state is in some doubt; see the notes after the results.", "values": {"filled_shells": {"Sc 3d": {"electrons_per_atom": 1.8, "centre_eV": -2.07, "lower_mark_eV": -4.9, "upper_mark_eV": -0.2}, "Pd 4d": {"electrons_per_atom": 9.3, "centre_eV": -3.81, "lower_mark_eV": -4.9, "upper_mark_eV": -2.6}, "Al 3p": {"electrons_per_atom": 2.4, "centre_eV": -2.59, "lower_mark_eV": -5.7, "upper_mark_eV": -0.3}}, "states_at_the_fermi_level_per_eV_per_atom": 0.69, "mean_states_per_eV_per_atom_in_ranges_from_the_fermi_level": {"−1.5 to 0 eV": 0.54, "−0.3 to 0 eV": 0.67, "0 to 0.3 eV": 0.55, "0 to 1.5 eV": 0.51}, "shares_at_the_fermi_level_percent": {"Sc 3d": 47, "Al 3p": 34, "Pd 4d": 8, "the rest": 12}, "states_at_the_fermi_level_per_eV_per_atom_of_its_element": {"Sc 3d": 0.97, "Pd 4d": 0.16, "Al 3p": 0.7}}, "structure": {"cell": {"a": 7.304, "c": 3.406}, "sites": [["Sc", "3f", 0.4043, 0, 0], ["Pd", "1a", 0, 0, 0], ["Pd", "2d", "1/3", "2/3", 0.5], ["Al", "3g", 0.7374, 0, 0.5]], "relaxed_in": "r²SCAN", "starting_structure": "a calculated one from the Open Quantum Materials Database"}, "ground_state": {"method": "r²SCAN", "program": "our DFT code", "energy_above_hull_meV_per_atom": 16, "magnetic_order": "none"}, "notes_on_the_results": {"notes": ["Within 1.5 eV of the Fermi level the density of states, per eV and atom and averaged over about 0.1 eV, is highest (0.86) at the upper end of that range. Within 1.5 eV of the Fermi level it is lowest (0.27) at +0.70 eV.", "The remaining notes are on the crystal's structure and ground state.", "The crystal lies 16 meV per atom above another structure of this formula, one built by analogy with a form of ScPdGa, in space group Pnma."]}, "run_times": {"this_property": ["Our DFT code, r²SCAN single point with density of states (9 atoms, 360 k-points, 2,299-point k-mesh for the density of states): 22 s on 16 vCPUs (AMD EPYC)."]}}